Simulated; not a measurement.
{"material": "amorphous Ta₀.₆Ba₀.₄O₁.₉ on GaN", "family": "amorphous insulators on GaN and silicon carbide", "design": {"channel": "GaN", "host": "Ta", "guest": "Ba", "share": 0.4, "nitrogen": 0}, "what": "band alignment of amorphous Ta₀.₆Ba₀.₄O₁.₉ on GaN(0001)", "method": "The line-up is the mean of 10 stacks in r²SCAN, and the insulator's edges are the median of 6 vibrating cells in dielectric-dependent PBE0. All were quenched with the learned potential PET-MAD. The channel's edges are HSE06's, with spin–orbit coupling. The code is our DFT code, but for the channel's lattice and spin–orbit shift and the permittivity, which are VASP's. The interfaces are abrupt, with no interlayer. A stack has a gap if r²SCAN gives it over 0.3 eV at its one k-point. The others are averaged in, and the barriers are unsound if they are the majority. The optical permittivity is from r²SCAN in VASP.", "check_against_measurements": {"summary": "Barriers for holes were compared with 18 photoemission values from three groups, mostly of simple oxides on GaN. A change of insulator within one group's values was 0.63 eV off, against 1.03 eV for predicting no change, but among the metal oxides alone it was hardly better than predicting no change. Barriers for electrons failed the same check (1.6 eV off, no better than no change), and oxynitrides, the interface's own dipole and the other properties are unchecked.", "properties": {"barrier for holes": {"bar": "missed, with an error in a change of 0.63 eV, where 0.5 was allowed and predicting no change gives 1.03", "least_change_taken_as_resolved": "0.65 eV"}}, "failed": {"barrier for electrons": "an error in a change of 1.63 eV, against a bar of 0.50 and 1.60 for predicting no change"}}, "known_limit": "Against 12 measured cases on GaN and SiC, ten of this method's conduction edges were within about 0.8 eV, as often high as low. MgO's was about 3 eV too low, and that of an oxide of Al and Ti 1.5 eV too high. So a change in the barrier for electrons between insulators was no better than predicting none.", "caveats": ["By our own rule, a cell is partly crystallised if its cations' strongest Bragg peak is over half a perfect crystal's. Glassy ones have 0.15 to 0.4 of it, and some lie between.", "The hybrid's gaps of these glasses can miss those of real films by about 2 eV either way. Silica's is 9.9 eV against a measured 8.9 (Afanas'ev and Stesmans, 2000), and MgO's barriers on GaN are 2.3 eV for holes and 0.1 for electrons, against a measured 1.2 and 2.8 (Supardan and colleagues, 2019)."], "against_photoemission": "This very pair wasn't compared. In the check's Ta₂O₅ on GaN, the insulator's conduction edge over the channel's valence edge is 0.78 eV above one group's measured value, and the barrier for holes is 0.44 eV above one group's measured value. This design may miss by another amount.", "percent_of_stacks_with_a_gap": 100.0, "channel_gap_ev": 3.154, "values": {"electron_barrier_ev": 1.937, "hole_barrier_ev": 1.325, "insulator_gap_ev": 6.416, "density_g_cm3": 6.289, "optical_permittivity": 3.356}, "standard_errors_of_sampling": {"electron_barrier_ev": 0.131, "hole_barrier_ev": 0.134, "insulator_gap_ev": 0.064, "density_g_cm3": 0.079, "optical_permittivity": 0.044}, "partly_crystallised_but_counted_with_the_rest": {"stacks": "0 of 10", "cells_of_the_glass": "0 of 6"}, "definitions": "The barrier for holes is the channel's valence edge less the insulator's, and that for electrons is the insulator's conduction edge less the channel's. By our own rule, the glass's valence edge passes over one filled level for every 20 anions, which in oxides usually puts it 0.2 to 0.7 eV under the highest, and with nitrogen can put it further. Its conduction edge passes over up to as many empty levels that are spread over fewer than ten atoms.", "run_times": ["r²SCAN and HSE06 on the channel's crystal in our DFT code (4 atoms): 11 s on 16 vCPUs (Intel Xeon).", "melt, quench and vibrations of the glass with PET-MAD, 6 runs (96 atoms): 1,093 to 2,024 s each on 4 vCPUs (AMD EPYC, Intel Xeon).", "r²SCAN relaxation of the glass in our DFT code, 6 runs (96 atoms): 195 to 939 s each on 16 vCPUs (AMD EPYC, Intel Xeon).", "levels of the glass in our DFT code, once with HSE06 and twice with dielectric-dependent PBE0, 6 runs (96 atoms): 274 to 909 s each on 16 vCPUs (AMD EPYC, Intel Xeon).", "melt and quench of the insulator on the channel with PET-MAD, 10 runs (273 atoms): 999 to 2,348 s each on 16 vCPUs (AMD EPYC, Intel Xeon).", "r²SCAN relaxation of the stack in our DFT code, 10 runs (363 atoms): 420 to 956 s each on 16 vCPUs (AMD EPYC, Intel Xeon)."]}